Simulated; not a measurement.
{"formula": "ScFe12", "space_group": "I4/mmm", "property": "Bader charges", "method": {"name": "r²SCAN, with Bader's analysis of the density", "program": "our DFT code", "known_error": "In our tests on over 100 crystals, our DFT code's and VASP's mean charges of an element differed by 0.01 e in the median, and by about 0.3 e at most, in perchlorates, where our DFT code's match a calculation with all the electrons."}, "notes": ["Sites are numbered by element in the order of the structure's list, and are given only where an element's atoms differ by 0.05 e or more.", "A Bader charge is not an oxidation state: in a salt it's usually smaller, and in an alloy it also counts how the atoms share the space.", "Our own script averages the atoms' charges, and gives any maximum of the density on a bond between two like atoms of a non-metal or metalloid to those atoms.", "Electrons between the atoms, as in an electride, count as an atom's unless the density has a maximum there.", "The remaining notes are on the crystal's structure and ground state.", "r²SCAN puts the magnetic metals Cr, Fe and Co too low in energy beside many of their compounds, so one that has been made can seem unstable, most of all where that element is among its competing phases.", "r²SCAN can give a metal moments that are too large, or that the real one lacks, and can choose the wrong order."], "values": {"mean_charges_e": {"Sc": 1.61, "Fe": -0.13}, "charges_of_unlike_sites_e": {"Fe1": -0.27, "Fe2": 0.07, "Fe3": -0.2}, "mean_basin_volumes_Å3": {"Sc": 11.0, "Fe": 12.9}}, "structure": {"cell": {"a": 8.358, "c": 4.755}, "sites": [["Sc", "2a", 0, 0, 0], ["Fe", "8f", 0.25, 0.25, 0.25], ["Fe", "8i", 0.3572, 0, 0], ["Fe", "8j", 0.2845, 0.5, 0]], "relaxed_in": "r²SCAN", "starting_structure": "a guess, made by putting other elements into another crystal's structure, and relaxing or resizing it with learned potentials"}, "ground_state": {"method": "r²SCAN", "program": "our DFT code", "energy_above_hull_meV_per_atom": 60, "magnetic_order": "ferrimagnetic"}, "run_times": {"this_property": ["Our DFT code, r²SCAN single point with Bader charges (13 atoms, 648 k-points, spin-polarised): 60 s on 16 vCPUs (Intel Xeon)."]}}